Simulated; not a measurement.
{"formula": "Mg5CuAg6", "space_group": "Immm", "property": "optical response and colour of a metal", "method": {"name": "r²SCAN", "program": "dft", "known_error": "In our tests on 21 metals, its reflectance near 633 nm missed the measured one by 4 percentage points in the median, but by 19 to 28 in copper, TiN and AuAl₂, and in an earlier test by 38 in VN."}, "notes": ["The spectrum is that of independent particles, without local fields or spin–orbit coupling. The free electrons' damping isn't calculated, but taken as 0.1 eV. The transitions between bands are smeared by 0.1 eV, and their lifetimes, which would smooth peaks and dips, are left out.", "A reflectance is a flat surface's at normal incidence, and the colour is that of its mirror reflection in daylight. They and ε are means over polarisations. The film is free-standing and has that mean ε, and the sunlight is AM1.5G. The sphere is far smaller than the wavelength, and a value for a range is a mean over photon energy. The dip is the lowest clear local minimum from 390 to 750 nm, and its place is only rough.", "r²SCAN puts the filled d bands of Ag too high, so any transitions from them begin too low, in a true metal by some tenths of an eV.", "The lowest plasmon is taken as the first energy at which ε₁ rises through zero with an ε₂ under 2, or under 5 if that zero is sharp. The strongest peak of energy loss can lie far higher. Over 8 eV ε₁ often grazes zero, so the plasmon can be many eV wide, and another zero could have counted. Its energy hasn't been tested against measurement."], "structure": {"cell": {"a": 4.615, "b": 6.506, "c": 13.863}, "sites": [["Mg", "2a", 0, 0, 0], ["Mg", "4i", 0, 0, 0.3273], ["Mg", "4j", 0.5, 0, 0.166], ["Cu", "2d", 0.5, 0, 0.5], ["Ag", "4h", 0, 0.2323, 0.5], ["Ag", "8l", 0, 0.2602, 0.1587]], "relaxed_in": "r²SCAN", "starting_structure": "a calculated one from the Alexandria database"}, "values": {"unscreened_plasma_energy_of_free_electrons_eV": 7.51, "least_unscreened_plasma_energy_over_polarisations_eV": 7.09, "polarisation_of_plasmon_and_onset": "along a", "lowest_plasmon_eV": 8.11, "interband_onset_eV": null, "reflectance_percent": {"450 nm": 76, "550 nm": 63, "633 nm": 73, "650 nm": 76}, "permittivity_at_633_nm": {"ε1": -11, "ε2": 8.4}, "dip_in_reflectance": {"wavelength_nm": 570, "reflectance_percent": 62}, "interband_ε2": {"0.5 eV": 91, "0.75 eV": 32, "1 eV": 11, "1.25 eV": 5.7, "1.5 eV": 5.1, "2 eV": 8.2, "3 eV": 5.0, "5 eV": 2.7}, "plasmonic_quality_−ε1/ε2_at_633_nm": 1.3, "colour_CIELAB": {"L*": 85, "a*": 5, "b*": -8, "C*": 9}, "sunlight_absorbed_by_an_opaque_piece_percent": 17, "daylight_through_a_10_nm_film_percent": 30, "width_of_hyperbolic_range_eV": 0.0, "absorption_of_a_small_sphere_in_water_um2_per_um3": {"400 to 700 nm": 16, "700 to 1350 nm": 1.6}, "mean_interband_ε2_from_800_to_2500_nm": 23}, "ground_state": {"method": "r²SCAN", "program": "dft", "energy_above_hull_meV_per_atom": 32, "magnetic_order": "none"}, "notes_on_the_results": {"notes": ["The free electrons' plasma energy is 7.51 eV (7.9 along a, 7.5 along b and 7.1 along c). The plasmon is given for light polarised along a, where the crystal conducts best. With the transitions between bands, the lowest plasmon lies at 8.11 eV, where that polarisation's ε₁ rises through zero and ε₂, with the free electrons' part, is 1.3.", "Up to 8 eV, the mean ε₂ of the transitions between bands has local peaks of 14 at 2.3 eV and 3.7 at 4.2 eV. For light polarised along a, the ε₂ of the transitions between bands is already over 1 at 0.3 eV, the lowest energy that is looked at, so no onset is given. A clear window, in which it stays under 1 just above the plasmon, is looked for only where the plasmon lies under 5 eV.", "At 633 nm, depending on the polarisation, it reflects 72% along a, 71% along b and 75% along c, a contrast of 4 points.", "Between 0.5 and 5 eV, a small sphere of it in water absorbs with its most prominent peak at 4.93 eV, where its cross-section for each volume is 161 μm² per μm³ and ε is −2.4 + 2.7i. The sphere's plasmon needs ε₁ near −3.5 and a small ε₂."]}, "run_times": {"this_property": ["r²SCAN single point with independent-particle optics (12 atoms, 320 k-points, 160-point k-mesh for the optics, 156 bands, k·p interpolation between the k-points): 2.6 min on 4 vCPUs (AMD EPYC)."]}}